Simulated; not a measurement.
{"formula": "Ba6SbI5", "space_group": "C2/m", "property": "orbital make-up of the electronic states", "method": {"name": "r²SCAN+rVV10, with Löwdin's projections of the states", "program": "our DFT code", "known_error": "In our tests on 61 crystals, our DFT code and VASP agreed within 0.05 eV on a centre and 1 point on a share nine times in ten, but another choice of orbitals often changes a share by 10 to 60% of itself, and typically moves a centre by 0.1 eV, or by 0.3 for an early metal's d and 0.7 for a metal's p."}, "notes": ["Our DFT code projects the states on free atoms' orbitals, made orthogonal by Löwdin's method, and our own script averages over energy, so counts and shares are approximate.", "A shell's centre is the mean energy of the middle 80% of its filled states, over all its element's atoms, and its marks are the means around their 10% and 90% points. Its count includes its share of the bonds, so a formally empty shell has one too.", "Energies are from the Fermi level, and states are counted down to −17 eV. A shell may have gaps between its marks, so its centre is a mean and needn't be a level. Weight in a distant band can pull a mark far out, and the centre too.", "Densities of states are of both spins, and are converged to about 5%, except beside narrow peaks and in dips. Those at the Fermi level are averaged over about 0.1 eV, so beside a steep edge they take in its tail.", "The rest of the states lies in shells that aren't named, such as most elements' outer s, or in no orbital, as between the atoms. Most metals' empty p shells aren't projected on, so their neighbours' counts and shares take in part of that weight.", "The empty d shell of Ba is projected on for the shares, and not for the counts.", "The d shell of Ba is wide enough to take in part of the neighbours' states, so its weight at the Fermi level can be too high.", "These states are calculated without spin–orbit coupling, which would split Ba 5p, I 5p and Sb 5p."], "structure": {"cell": {"a": 8.537, "b": 14.745, "c": 8.519, "beta": 109.32}, "sites": [["Ba", "4i", 0.2397, 0, 0.7544], ["Ba", "8j", 0.2409, 0.1615, 0.2402], ["Sb", "2a", 0, 0, 0], ["I", "2d", 0, 0.5, 0.5], ["I", "4g", 0, 0.3345, 0], ["I", "4h", 0, 0.1709, 0.5]], "relaxed_in": "r²SCAN+rVV10", "starting_structure": "a calculated one from the Alexandria database"}, "values": {"filled_shells": {"Ba 5p": {"electrons_per_atom": 6.0, "centre_eV": -15.13, "lower_mark_eV": -15.7, "upper_mark_eV": -14.7}, "Sb 5s": {"electrons_per_atom": 1.8, "centre_eV": -9.05, "lower_mark_eV": -9.7, "upper_mark_eV": -9.0}, "Sb 5p": {"electrons_per_atom": 4.9, "centre_eV": -2.3, "lower_mark_eV": -2.8, "upper_mark_eV": -2.2}, "I 5p": {"electrons_per_atom": 5.7, "centre_eV": -5.67, "lower_mark_eV": -6.2, "upper_mark_eV": -5.3}}, "states_at_the_fermi_level_per_eV_per_atom": 0.53, "mean_states_per_eV_per_atom_in_ranges_from_the_fermi_level": {"−1.5 to 0 eV": 0.22, "−0.3 to 0 eV": 0.48, "0 to 0.3 eV": 0.62, "0 to 1.5 eV": 0.88}, "shares_at_the_fermi_level_percent": {"Ba 5d": 85, "I 5p": 3, "Sb 5p": 1, "the rest": 10}, "states_at_the_fermi_level_per_eV_per_atom_of_its_element": {"Ba 5d": 0.9, "Sb 5s": 0.006, "Sb 5p": 0.083, "I 5p": 0.043}}, "ground_state": {"method": "r²SCAN+rVV10", "program": "our DFT code", "energy_above_hull_meV_per_atom": 0, "magnetic_order": "none"}, "notes_on_the_results": {"notes": ["Within 1.5 eV of the Fermi level the density of states, per eV and atom and averaged over about 0.1 eV, is highest (1.33) at the upper end of that range. Unaveraged, it is under 0.002, as in a gap or a very light band, from about −2.18 to −1.13 eV."]}, "run_times": {"this_property": ["Our DFT code, r²SCAN+rVV10 single point with density of states, 2 runs (12 atoms, 5×5×5 k-mesh, 800-point k-mesh for the density of states): 2.2 to 2.6 min each on 16 vCPUs (Intel Xeon).", "Of these, the runs added for the analysis of the shells (methods run: r²SCAN+rVV10) used 35 vCPU-minutes.", "Of these, the runs added for the analysis of the Fermi level (methods run: r²SCAN+rVV10) used 42 vCPU-minutes.", "A calculation may also rest on runs that weren't added for it."]}}